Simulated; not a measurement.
{"formula": "K3Bi3USe8", "space_group": "R-3m", "property": "refractive index and optical absorption", "method": {"name": "r²SCAN+rVV10 by independent particles, moved to HSE06's gap, without excitons, local fields, phonons or spin–orbit coupling", "program": "dft", "known_error": "In our test on PbTe, whose gap spin–orbit coupling nearly closes, this method falsely made it a solar cell of 28% efficiency."}, "notes": ["Spin–orbit coupling, which is left out, splits a partly filled f shell, and may change the gap and this spectrum markedly.", "The onsets share the error of HSE06's gap. We have no test on such magnets, and in our tests on four magnetic dioxides of actinides HSE06 missed the measured gap by 0.3 eV on average.", "The remaining notes are on the crystal's structure and ground state.", "A partly filled 5f shell has several states in r²SCAN, and a calculation can end in one that is up to 0.1 eV per atom above the lowest, with another gap and another ranking of the magnetic orders.", "The ground state's moments on uranium are the spins alone, without the orbital moments that spin–orbit coupling brings. The real moments on uranium, and their order, may be quite different, or they may vanish.", "r²SCAN puts the filled 5f levels of uranium too high and the empty ones too low, so the real gap may be much wider than r²SCAN's.", "The ground state's band edges weren't searched for again with spin–orbit coupling, so its gap with that may be too wide. The ground state's two gaps alone don't show whether spin–orbit coupling has inverted the bands.", "With spin–orbit coupling a gap in r²SCAN+rVV10 is usually too narrow, unless the bands are inverted, so it needn't be nearer the real one than the gap without.", "r²SCAN+rVV10 can choose the wrong magnetic order, or give one to a crystal that really has none."], "caution": "Some of these results are doubtful; see the notes after them.", "structure": {"cell": {"a": 8.442, "c": 23.144}, "sites": [["K", "9d", 0.5, 0, 0.5], ["Bi", "9e", 0.5, 0, 0], ["U", "3a", 0, 0, 0], ["Se", "6c", 0, 0, 0.2615], ["Se", "18h", 0.1621, 0.8379, 0.0692]], "relaxed_in": "r²SCAN+rVV10", "starting_structure": "a calculated one from the Alexandria database"}, "values": {"refractive_index_at_long_wavelengths": 2.58, "electronic_permittivity": 6.69, "refractive_index_at_589_nm": 2.78, "refractive_index_at_589_nm_by_polarisation": {"across c": 2.9, "along c": 2.54}, "birefringence_at_long_wavelengths": 0.274, "birefringence_at_589_nm": 0.365, "abbe_number": null, "onset_of_direct_absorption_at_1_per_μm_eV": 2.83, "onset_above_band_gap_eV": 0.85, "onset_of_direct_absorption_at_10_per_μm_eV": 3.65, "direct_absorption_at_589_nm_per_μm": 0, "efficiency_of_an_ideal_solar_cell_0.5_μm_thick_by_direct_absorption_percent": 5.5}, "ground_state": {"method": "r²SCAN+rVV10", "program": "dft", "energy_above_hull_meV_per_atom": 5, "magnetic_order": "antiferromagnetic"}, "notes_on_the_results": {"notes": ["Spin–orbit coupling takes much of r²SCAN+rVV10's gap, so this spectrum, which lacks it, may be far from the real one.", "Every transition is moved up by 1.17 eV, which makes the least direct gap 2.22 eV, as in HSE06. The band gap in HSE06 is 1.98 eV, and without phonons nothing is absorbed between the two. The spectrum's run in the DFT code moved the transitions up by 1.18 eV, and our own script moved them from there to HSE06's direct gap, keeping their dipoles and finding the change in ε₁ by the Kramers–Kronig relation.", "The transition across r²SCAN+rVV10's least direct gap is forbidden or nearly so: its Kane energy 2|p|²/m is under 0.01 eV. The first transition at that point whose mean Kane energy is 1 eV or more lies 2.06 eV higher.", "Direct absorption that is under 1 per μm, but can still matter in a thick piece, begins at the least direct gap of 2.22 eV.", "Some polarisation reaches 1 per μm at 2.76 eV, and at 3.56 eV all of them do, a spread of 0.80 eV. By axis, it is first reached at 2.79 eV across c and 3.56 eV along c. In between, the strongest absorption falls back to 2.0 per μm, at 3.12 eV.", "Up to 9 eV, the mean ε₂, smoothed by 0.1 eV, has peaks of 16 at 4.7 eV, 3.5 at 7.5 eV and 3.2 at 8.3 eV.", "The mean index rises by 0.1746 from 656 to 486 nm, for an Abbe number of 10.2, which doesn't count, since the crystal absorbs at or near those wavelengths.", "The mean indices, the absorption, its onsets and the efficiency are from n and k averaged over the three principal polarisations, whose permittivities are the eigenvalues of the complex tensor. The electronic permittivity is the mean of those eigenvalues in the static limit, and so needn't be the mean index squared.", "Sunlight (AM1.5G) offers 14.9 mA/cm² above the band gap of 1.98 eV, of which a film 500 nm thick on a mirror, with no reflection at its front, absorbs 3.6 by direct transitions. With only the radiative loss of a perfect absorber with that gap, a film's efficiency would be 5.5%. That is as uncertain as the absorption near the edge.", "The shift exceeds the gap that it corrects, so the strength of the absorption near the edge is uncertain. Where that absorption is strong, the index is uncertain too, even at long wavelengths. In a magnet one shift for all transitions is crude, and those within an ion's own shell, which colour many such crystals, are missing. Its magnetic order, with its orbitals, has less symmetry than the given structure, and so adds to any difference between polarisations. Domains, or warmth, would average that part out. With Bi and uranium, spin–orbit coupling could lower the edge by anything from almost nothing to about 1.2 eV, and no value from this spectrum is corrected for that. If p, d or f levels of Bi and uranium form a band edge, spin–orbit coupling mixes them, which can brighten a weak or forbidden transition, though not one that parity forbids, and can shrink the spread between polarisations. r²SCAN+rVV10 misplaces the f levels of uranium, so the transitions from or to them are unreliable.", "The order of its spins splits polarisations that the given structure makes alike, so the spread of the onsets is unsure, and the birefringence may owe something to that order.", "The HSE06 gap to which the spectrum is moved is itself unsure. Another state of the electrons lies only 0.4 meV per atom above the one that is taken, and has a gap of about 2.1 eV, so the shift hangs on a very small difference in energy.", "The remaining notes are on the crystal's structure and ground state.", "In its magnetic order, a distortion strains the crystal by up to 0.3%, which is averaged out in the structure that is given."]}, "run_times": {"this_property": ["HSE06 single point with band energies, 2 runs (30 atoms, 8 k-points, bands at 6 k-points, spin-polarised): 39 to 48 min each on 32 vCPUs (Intel Xeon).", "PBEsol+U single point, 2 runs (30 atoms, 4 k-points, spin-polarised): 60 s to 2.4 min each on 4 vCPUs (Intel Xeon).", "PBEsol+U search for the lowest filling of the orbitals (30 atoms, 4 k-points, spin-polarised, light settings): 6.5 min on 16 vCPUs (Intel Xeon).", "r²SCAN+rVV10 single point with independent-particle optics (30 atoms, 48 k-points, 188 empty bands, k·p interpolation between the k-points, spin-polarised): 44 min on 32 vCPUs (Intel Xeon).", "r²SCAN+rVV10 single point with independent-particle optics (30 atoms, 48 k-points, 1 k-point for the optics, 72 empty bands, spin-polarised): 10 min on 16 vCPUs (Intel Xeon).", "Together these used 75 vCPU-hours.", "Of these, the runs added for an absorption spectrum (methods run: r²SCAN+rVV10) used 26 vCPU-hours.", "A calculation may also rest on runs that weren't added for it."]}}